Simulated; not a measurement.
{"formula": "K2PbInBr5", "space_group": "Cmc2_1", "property": "orbital make-up of the electronic states", "method": {"name": "r²SCAN+rVV10, with Löwdin's projections of the states", "program": "our DFT code", "known_error": "In our tests on 61 crystals, our DFT code and VASP agreed within 0.05 eV on a centre and 1 point on a share nine times in ten, but another choice of orbitals often changes a share by 10 to 60% of itself, and typically moves a centre by 0.1 eV, or by 0.3 for an early metal's d and 0.7 for a metal's p."}, "notes": ["Our DFT code projects the states on free atoms' orbitals, made orthogonal by Löwdin's method, and our own script averages over energy, so counts and shares are approximate.", "A shell's centre is the mean energy of the middle 80% of its filled states, over all its element's atoms, and its marks are the means around their 10% and 90% points. Its count includes its share of the bonds, so a formally empty shell has one too.", "Energies are from the valence-band top, and states are counted down to −17 eV. A shell may have gaps between its marks, so its centre is a mean and needn't be a level. Weight in a distant band can pull a mark far out, and the centre too.", "The shares of the highest filled and the lowest empty state are means over any states that are degenerate with them. Those within 0.3 eV can differ, since a flatter band nearby can outweigh that state.", "The rest of the states lies in shells that aren't named, such as most elements' outer s, or in no orbital, as between the atoms. Most metals' empty p shells aren't projected on, so their neighbours' counts and shares take in part of that weight.", "These states are calculated without spin–orbit coupling, which would split Br 4p, In 5p and Pb 6p.", "The remaining notes are on the crystal's structure and ground state.", "Without spin–orbit coupling, the gap in r²SCAN+rVV10 of a halide of Tl or Pb is typically about 10% too narrow.", "With spin–orbit coupling a gap in r²SCAN+rVV10 is usually too narrow, so it needn't be nearer the real one than the gap without."], "structure": {"cell": {"a": 4.376, "b": 18.878, "c": 16.468}, "sites": [["K", "4a", 0, 0.0528, 0], ["K", "4a", 0, 0.1535, 0.4031], ["Pb", "4a", 0, 0.2606, 0.624], ["In", "4a", 0, 0.4413, 0.2265], ["Br", "4a", 0, 0.1013, 0.5961], ["Br", "4a", 0, 0.2297, 0.9892], ["Br", "4a", 0, 0.2563, 0.2471], ["Br", "4a", 0, 0.4165, 0.6418], ["Br", "4a", 0, 0.4694, 0.8934]], "relaxed_in": "r²SCAN+rVV10", "starting_structure": "a calculated one from the Alexandria database"}, "values": {"filled_shells": {"K 3p": {"electrons_per_atom": 6.0, "centre_eV": -12.98, "lower_mark_eV": -13.2, "upper_mark_eV": -12.8}, "Pb 6s": {"electrons_per_atom": 2.0, "centre_eV": -7.18, "lower_mark_eV": -8.3, "upper_mark_eV": -1.3}, "Pb 6p": {"electrons_per_atom": 1.4, "centre_eV": null, "lower_mark_eV": null, "upper_mark_eV": -2.6}, "In 5s": {"electrons_per_atom": 1.9, "centre_eV": -2.38, "lower_mark_eV": -4.3, "upper_mark_eV": -0.1}, "In 5p": {"electrons_per_atom": 0.8, "centre_eV": null, "lower_mark_eV": null, "upper_mark_eV": -1.4}, "Br 4p": {"electrons_per_atom": 5.5, "centre_eV": -2.18, "lower_mark_eV": -3.5, "upper_mark_eV": -1.3}}, "shares_within_0.3_eV_of_the_valence_band_top_percent": {"Br 4p": 54, "In 5s": 40, "In 5p": 2, "Pb 6s": 1, "Pb 6p": 1, "the rest": 2}, "shares_within_0.3_eV_of_the_conduction_band_bottom_percent": {"Pb 6p": 40, "In 5p": 36, "Br 4p": 10, "the rest": 13}, "shares_of_the_highest_filled_state_percent": {"Br 4p": 53, "In 5s": 43, "In 5p": 2, "Pb 6p": 1, "Pb 6s": 1, "the rest": 1}, "shares_of_the_lowest_empty_state_percent": {"Pb 6p": 65, "In 5p": 8, "Br 4p": 7, "the rest": 20}}, "ground_state": {"method": "r²SCAN+rVV10", "program": "our DFT code", "energy_above_hull_meV_per_atom": 71, "magnetic_order": "none"}, "notes_on_the_results": {"notes": ["Part of Pb 6p lies far down, among the s bands, which pull its lower mark down to −14.4 eV, and can pull its centre too, which comes out at −4.33 eV, so neither is given as a value.", "Part of In 5p lies far down, among the s bands, which pull its lower mark down to −14.4 eV, and can pull its centre too, which comes out at −4.00 eV, so neither is given as a value.", "The highest energy at which K 3p holds most of the states is −12.73 eV, and the next band begins 4.75 eV above that."]}, "run_times": {"this_property": ["Our DFT code, r²SCAN+rVV10 single point with density of states (18 atoms, 108 k-points, 676-point k-mesh for the density of states): 4.0 min on 16 vCPUs (Intel Xeon)."]}}